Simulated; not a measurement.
{"series": "A molecule breaks one of a surface atom's bonds (the etchant: SF₄; the proton's relay: none; the atom's end groups: F₂; the atom's bonds to the solid: 2; the earlier steps: 1 × HF; the kind of bond: one to the solid)", "what_changes": "the surface and its site", "about": "These values are gathered from the members' own records, and the series may have further members that aren't given here. A pair of members is compared in the methods that have both. The methods disagree on it if two put it in opposite orders, each by more than any stated margin, and it's otherwise too close to tell if one is within that margin. Signs are counted likewise. A percentage is null where the mean size is within the margin. Agreement between methods doesn't show that they're right.", "quantities": [{"quantity": "the barrier from the lowest earlier minimum on the surface to the saddle, in eV", "methods_and_checks": [{"for": ["amorphous SiO₂ with 4.1 OH per nm²; site 1; (*O)₂SiF₂; bond to *O (a back bond)", "α-cristobalite SiO₂(101) with 4.9 single silanols per nm²; site 1; (*O)₂SiF₂; bond to *O (a back bond)"], "about": "Plane-wave PAW DFT on slabs in VASP 6.6.1, with no zero-point terms. A learned potential proposed the structures, r²SCAN+rVV10 converged them, and any other method is a single point on those. Where 17 saddles from the same search were set against experiments, mostly for small molecules on silicon and metals, r²SCAN+rVV10's energy from the gas was off by 0.38 eV on average (70% of their mean size), and too low in 16. Against seven measured activation energies of eliminations from silanes, halodisilanes and germanes in the gas, r²SCAN+rVV10 with zero-point terms was off by 0.18 eV on average (8%), and missed our mark on the changes between like reactions (0.28 eV off, or about 100% of their mean size). On those molecules ωB97M-V (7%) and CCSD(T) (5%) met our marks. The highest step of one atom's removal didn't predict the measured activation energies of eight whole etches of Si and SiO₂, and missed our mark. Three of those, all by halogens or their atoms, had a stage for which no path to a stable product was found, and the other five were off by 0.8 eV on average (about 80%). These checks, and any counts of repeated searches, are from calculations in our DFT code, another code. The quickest 26 of 28 steps that were searched afresh in both codes had the same sort of outcome, though in one a search found only a part of the path. Their r²SCAN+rVV10 barriers and other energies differed by a mean 0.018 eV (under 2%), and by at most 0.05 eV but for two reaction energies (0.13 and 0.28 eV), whose searches probably found different products. The other 2 weren't compared. RPBE has no dispersion term, so can put a state that dispersion binds, as it does a large adsorbed molecule, far too high. The methods' agreement is therefore also counted without it. A value “on a cluster” is a hybrid's on the slab, corrected to the named method on a cluster that is cut from it, and so isn't independent of that hybrid's."}, {"for": ["β-Si₃N₄(0001) with 6.0 NH₂ and 6.0 NH per nm²; site 1; (*N)₂SiF₂; bond to *N (a back bond)"], "about": "Plane-wave PAW DFT on slabs in VASP 6.6.1, with no zero-point terms. A learned potential proposed the structures, r²SCAN+rVV10 converged them, and any other method is a single point on those. Where 17 saddles from the same search were set against experiments, mostly for small molecules on silicon and metals, r²SCAN+rVV10's energy from the gas was off by 0.38 eV on average (70% of their mean size), and too low in 16. Against seven measured activation energies of eliminations from silanes, halodisilanes and germanes in the gas, r²SCAN+rVV10 with zero-point terms was off by 0.18 eV on average (8%), and missed our mark on the changes between like reactions (0.28 eV off, or about 100% of their mean size). On those molecules ωB97M-V (7%) and CCSD(T) (5%) met our marks. The highest step of one atom's removal didn't predict the measured activation energies of eight whole etches of Si and SiO₂, and missed our mark. Three of those, all by halogens or their atoms, had a stage for which no path to a stable product was found, and the other five were off by 0.8 eV on average (about 80%). These checks, and any counts of repeated searches, are from calculations in our DFT code, another code. The quickest 26 of 28 steps that were searched afresh in both codes had the same sort of outcome, though in one a search found only a part of the path. Their r²SCAN+rVV10 barriers and other energies differed by a mean 0.018 eV (under 2%), and by at most 0.05 eV but for two reaction energies (0.13 and 0.28 eV), whose searches probably found different products. The other 2 weren't compared. RPBE has no dispersion term, so can put a state that dispersion binds, as it does a large adsorbed molecule, far too high. The methods' agreement is therefore also counted without it."}], "members": [{"member": "amorphous SiO₂ with 4.1 OH per nm²; site 1; (*O)₂SiF₂; bond to *O (a back bond)", "note": "Its own record lists a doubt.", "r²SCAN+rVV10": 0.63, "CCSD(T) on a cluster": 0.82, "HSE06-D3(BJ)": 0.83, "rev-vdW-DF2": 0.64, "RPBE": 1.15, "ωB97M-V on a cluster": 0.75}, {"member": "α-cristobalite SiO₂(101) with 4.9 single silanols per nm²; site 1; (*O)₂SiF₂; bond to *O (a back bond)", "r²SCAN+rVV10": 1.13, "HSE06-D3(BJ)": 1.28, "rev-vdW-DF2": 1.22, "RPBE": 1.72, "ωB97M-V on a cluster": 1.18}, {"member": "β-Si₃N₄(0001) with 6.0 NH₂ and 6.0 NH per nm²; site 1; (*N)₂SiF₂; bond to *N (a back bond)", "note": "No path was found."}], "agreement": {"margin": 0.03, "all methods but CCSD(T) on a cluster and RPBE and ωB97M-V on a cluster": {"on_each_member's_sign": {"agree": 2, "disagree": 0}, "on_each_pair's_order": {"agree": 1, "disagree": 0}}, "all methods": {"on_each_member's_sign": {"agree": 2, "disagree": 0}, "on_each_pair's_order": {"agree": 1, "disagree": 0}}, "HSE06-D3(BJ) against r²SCAN+rVV10": {"on_each_member's_sign": {"agree": 2, "disagree": 0}, "on_each_pair's_order": {"agree": 1, "disagree": 0}, "mean_difference": 0.175, "mean_absolute_difference_as_percent_of_the_mean_size": 19.9, "mean_absolute_difference_in_changes_between_members_as_percent_of_their_mean_size": 10.0}, "rev-vdW-DF2 against r²SCAN+rVV10": {"on_each_member's_sign": {"agree": 2, "disagree": 0}, "on_each_pair's_order": {"agree": 1, "disagree": 0}, "mean_difference": 0.05, "mean_absolute_difference_as_percent_of_the_mean_size": 5.7, "mean_absolute_difference_in_changes_between_members_as_percent_of_their_mean_size": 16.0}, "RPBE against r²SCAN+rVV10": {"on_each_member's_sign": {"agree": 2, "disagree": 0}, "on_each_pair's_order": {"agree": 1, "disagree": 0}, "mean_difference": 0.555, "mean_absolute_difference_as_percent_of_the_mean_size": 63.1, "mean_absolute_difference_in_changes_between_members_as_percent_of_their_mean_size": 14.0}, "ωB97M-V on a cluster against r²SCAN+rVV10": {"on_each_member's_sign": {"agree": 2, "disagree": 0}, "on_each_pair's_order": {"agree": 1, "disagree": 0}, "mean_difference": 0.085, "mean_absolute_difference_as_percent_of_the_mean_size": 9.7, "mean_absolute_difference_in_changes_between_members_as_percent_of_their_mean_size": 14.0}}}, {"quantity": "the largest rise on the whole way from the reactants to the products, any desorption included, in eV", "methods_and_checks": [{"for": ["amorphous SiO₂ with 4.1 OH per nm²; site 1; (*O)₂SiF₂; bond to *O (a back bond)", "α-cristobalite SiO₂(101) with 4.9 single silanols per nm²; site 1; (*O)₂SiF₂; bond to *O (a back bond)"], "about": "Plane-wave PAW DFT on slabs in VASP 6.6.1, with no zero-point terms. A learned potential proposed the structures, r²SCAN+rVV10 converged them, and any other method is a single point on those. Where 17 saddles from the same search were set against experiments, mostly for small molecules on silicon and metals, r²SCAN+rVV10's energy from the gas was off by 0.38 eV on average (70% of their mean size), and too low in 16. Against seven measured activation energies of eliminations from silanes, halodisilanes and germanes in the gas, r²SCAN+rVV10 with zero-point terms was off by 0.18 eV on average (8%), and missed our mark on the changes between like reactions (0.28 eV off, or about 100% of their mean size). On those molecules ωB97M-V (7%) and CCSD(T) (5%) met our marks. The highest step of one atom's removal didn't predict the measured activation energies of eight whole etches of Si and SiO₂, and missed our mark. Three of those, all by halogens or their atoms, had a stage for which no path to a stable product was found, and the other five were off by 0.8 eV on average (about 80%). These checks, and any counts of repeated searches, are from calculations in our DFT code, another code. The quickest 26 of 28 steps that were searched afresh in both codes had the same sort of outcome, though in one a search found only a part of the path. Their r²SCAN+rVV10 barriers and other energies differed by a mean 0.018 eV (under 2%), and by at most 0.05 eV but for two reaction energies (0.13 and 0.28 eV), whose searches probably found different products. The other 2 weren't compared. RPBE has no dispersion term, so can put a state that dispersion binds, as it does a large adsorbed molecule, far too high. The methods' agreement is therefore also counted without it. A value “on a cluster” is a hybrid's on the slab, corrected to the named method on a cluster that is cut from it, and so isn't independent of that hybrid's."}, {"for": ["β-Si₃N₄(0001) with 6.0 NH₂ and 6.0 NH per nm²; site 1; (*N)₂SiF₂; bond to *N (a back bond)"], "about": "Plane-wave PAW DFT on slabs in VASP 6.6.1, with no zero-point terms. A learned potential proposed the structures, r²SCAN+rVV10 converged them, and any other method is a single point on those. Where 17 saddles from the same search were set against experiments, mostly for small molecules on silicon and metals, r²SCAN+rVV10's energy from the gas was off by 0.38 eV on average (70% of their mean size), and too low in 16. Against seven measured activation energies of eliminations from silanes, halodisilanes and germanes in the gas, r²SCAN+rVV10 with zero-point terms was off by 0.18 eV on average (8%), and missed our mark on the changes between like reactions (0.28 eV off, or about 100% of their mean size). On those molecules ωB97M-V (7%) and CCSD(T) (5%) met our marks. The highest step of one atom's removal didn't predict the measured activation energies of eight whole etches of Si and SiO₂, and missed our mark. Three of those, all by halogens or their atoms, had a stage for which no path to a stable product was found, and the other five were off by 0.8 eV on average (about 80%). These checks, and any counts of repeated searches, are from calculations in our DFT code, another code. The quickest 26 of 28 steps that were searched afresh in both codes had the same sort of outcome, though in one a search found only a part of the path. Their r²SCAN+rVV10 barriers and other energies differed by a mean 0.018 eV (under 2%), and by at most 0.05 eV but for two reaction energies (0.13 and 0.28 eV), whose searches probably found different products. The other 2 weren't compared. RPBE has no dispersion term, so can put a state that dispersion binds, as it does a large adsorbed molecule, far too high. The methods' agreement is therefore also counted without it."}], "members": [{"member": "amorphous SiO₂ with 4.1 OH per nm²; site 1; (*O)₂SiF₂; bond to *O (a back bond)", "note": "Its own record lists a doubt.", "r²SCAN+rVV10": 0.63, "CCSD(T) on a cluster": 0.82, "HSE06-D3(BJ)": 0.83, "rev-vdW-DF2": 0.64, "RPBE": 1.15, "ωB97M-V on a cluster": 0.75}, {"member": "α-cristobalite SiO₂(101) with 4.9 single silanols per nm²; site 1; (*O)₂SiF₂; bond to *O (a back bond)", "r²SCAN+rVV10": 1.13, "HSE06-D3(BJ)": 1.28, "rev-vdW-DF2": 1.22, "RPBE": 1.81, "ωB97M-V on a cluster": 1.18}, {"member": "β-Si₃N₄(0001) with 6.0 NH₂ and 6.0 NH per nm²; site 1; (*N)₂SiF₂; bond to *N (a back bond)", "note": "No path was found."}], "agreement": {"margin": 0.03, "all methods but CCSD(T) on a cluster and RPBE and ωB97M-V on a cluster": {"on_each_member's_sign": {"agree": 2, "disagree": 0}, "on_each_pair's_order": {"agree": 1, "disagree": 0}}, "all methods": {"on_each_member's_sign": {"agree": 2, "disagree": 0}, "on_each_pair's_order": {"agree": 1, "disagree": 0}}, "HSE06-D3(BJ) against r²SCAN+rVV10": {"on_each_member's_sign": {"agree": 2, "disagree": 0}, "on_each_pair's_order": {"agree": 1, "disagree": 0}, "mean_difference": 0.175, "mean_absolute_difference_as_percent_of_the_mean_size": 19.9, "mean_absolute_difference_in_changes_between_members_as_percent_of_their_mean_size": 10.0}, "rev-vdW-DF2 against r²SCAN+rVV10": {"on_each_member's_sign": {"agree": 2, "disagree": 0}, "on_each_pair's_order": {"agree": 1, "disagree": 0}, "mean_difference": 0.05, "mean_absolute_difference_as_percent_of_the_mean_size": 5.7, "mean_absolute_difference_in_changes_between_members_as_percent_of_their_mean_size": 16.0}, "RPBE against r²SCAN+rVV10": {"on_each_member's_sign": {"agree": 2, "disagree": 0}, "on_each_pair's_order": {"agree": 1, "disagree": 0}, "mean_difference": 0.6, "mean_absolute_difference_as_percent_of_the_mean_size": 68.2, "mean_absolute_difference_in_changes_between_members_as_percent_of_their_mean_size": 32.0}, "ωB97M-V on a cluster against r²SCAN+rVV10": {"on_each_member's_sign": {"agree": 2, "disagree": 0}, "on_each_pair's_order": {"agree": 1, "disagree": 0}, "mean_difference": 0.085, "mean_absolute_difference_as_percent_of_the_mean_size": 9.7, "mean_absolute_difference_in_changes_between_members_as_percent_of_their_mean_size": 14.0}}}, {"quantity": "the saddle's energy from the gas, in eV", "methods_and_checks": [{"for": ["amorphous SiO₂ with 4.1 OH per nm²; site 1; (*O)₂SiF₂; bond to *O (a back bond)", "α-cristobalite SiO₂(101) with 4.9 single silanols per nm²; site 1; (*O)₂SiF₂; bond to *O (a back bond)"], "about": "Plane-wave PAW DFT on slabs in VASP 6.6.1, with no zero-point terms. A learned potential proposed the structures, r²SCAN+rVV10 converged them, and any other method is a single point on those. Where 17 saddles from the same search were set against experiments, mostly for small molecules on silicon and metals, r²SCAN+rVV10's energy from the gas was off by 0.38 eV on average (70% of their mean size), and too low in 16. Against seven measured activation energies of eliminations from silanes, halodisilanes and germanes in the gas, r²SCAN+rVV10 with zero-point terms was off by 0.18 eV on average (8%), and missed our mark on the changes between like reactions (0.28 eV off, or about 100% of their mean size). On those molecules ωB97M-V (7%) and CCSD(T) (5%) met our marks. The highest step of one atom's removal didn't predict the measured activation energies of eight whole etches of Si and SiO₂, and missed our mark. Three of those, all by halogens or their atoms, had a stage for which no path to a stable product was found, and the other five were off by 0.8 eV on average (about 80%). These checks, and any counts of repeated searches, are from calculations in our DFT code, another code. The quickest 26 of 28 steps that were searched afresh in both codes had the same sort of outcome, though in one a search found only a part of the path. Their r²SCAN+rVV10 barriers and other energies differed by a mean 0.018 eV (under 2%), and by at most 0.05 eV but for two reaction energies (0.13 and 0.28 eV), whose searches probably found different products. The other 2 weren't compared. RPBE has no dispersion term, so can put a state that dispersion binds, as it does a large adsorbed molecule, far too high. The methods' agreement is therefore also counted without it. A value “on a cluster” is a hybrid's on the slab, corrected to the named method on a cluster that is cut from it, and so isn't independent of that hybrid's."}, {"for": ["β-Si₃N₄(0001) with 6.0 NH₂ and 6.0 NH per nm²; site 1; (*N)₂SiF₂; bond to *N (a back bond)"], "about": "Plane-wave PAW DFT on slabs in VASP 6.6.1, with no zero-point terms. A learned potential proposed the structures, r²SCAN+rVV10 converged them, and any other method is a single point on those. Where 17 saddles from the same search were set against experiments, mostly for small molecules on silicon and metals, r²SCAN+rVV10's energy from the gas was off by 0.38 eV on average (70% of their mean size), and too low in 16. Against seven measured activation energies of eliminations from silanes, halodisilanes and germanes in the gas, r²SCAN+rVV10 with zero-point terms was off by 0.18 eV on average (8%), and missed our mark on the changes between like reactions (0.28 eV off, or about 100% of their mean size). On those molecules ωB97M-V (7%) and CCSD(T) (5%) met our marks. The highest step of one atom's removal didn't predict the measured activation energies of eight whole etches of Si and SiO₂, and missed our mark. Three of those, all by halogens or their atoms, had a stage for which no path to a stable product was found, and the other five were off by 0.8 eV on average (about 80%). These checks, and any counts of repeated searches, are from calculations in our DFT code, another code. The quickest 26 of 28 steps that were searched afresh in both codes had the same sort of outcome, though in one a search found only a part of the path. Their r²SCAN+rVV10 barriers and other energies differed by a mean 0.018 eV (under 2%), and by at most 0.05 eV but for two reaction energies (0.13 and 0.28 eV), whose searches probably found different products. The other 2 weren't compared. RPBE has no dispersion term, so can put a state that dispersion binds, as it does a large adsorbed molecule, far too high. The methods' agreement is therefore also counted without it."}], "members": [{"member": "amorphous SiO₂ with 4.1 OH per nm²; site 1; (*O)₂SiF₂; bond to *O (a back bond)", "note": "Its own record lists a doubt.", "r²SCAN+rVV10": 0.02, "CCSD(T) on a cluster": 0.26, "HSE06-D3(BJ)": 0.25, "rev-vdW-DF2": 0.07, "RPBE": 1.17, "ωB97M-V on a cluster": 0.18}, {"member": "α-cristobalite SiO₂(101) with 4.9 single silanols per nm²; site 1; (*O)₂SiF₂; bond to *O (a back bond)", "r²SCAN+rVV10": 0.59, "HSE06-D3(BJ)": 0.81, "rev-vdW-DF2": 0.74, "RPBE": 1.81, "ωB97M-V on a cluster": 0.72}, {"member": "β-Si₃N₄(0001) with 6.0 NH₂ and 6.0 NH per nm²; site 1; (*N)₂SiF₂; bond to *N (a back bond)", "note": "No path was found."}], "agreement": {"margin": 0.03, "all methods but CCSD(T) on a cluster and RPBE and ωB97M-V on a cluster": {"on_each_member's_sign": {"agree": 1, "disagree": 0, "too_close_to_tell": 1}, "on_each_pair's_order": {"agree": 1, "disagree": 0}}, "all methods": {"on_each_member's_sign": {"agree": 1, "disagree": 0, "too_close_to_tell": 1}, "on_each_pair's_order": {"agree": 1, "disagree": 0}}, "HSE06-D3(BJ) against r²SCAN+rVV10": {"on_each_member's_sign": {"agree": 1, "disagree": 0, "too_close_to_tell": 1}, "on_each_pair's_order": {"agree": 1, "disagree": 0}, "mean_difference": 0.225, "mean_absolute_difference_as_percent_of_the_mean_size": 73.8, "mean_absolute_difference_in_changes_between_members_as_percent_of_their_mean_size": 1.8}, "rev-vdW-DF2 against r²SCAN+rVV10": {"on_each_member's_sign": {"agree": 1, "disagree": 0, "too_close_to_tell": 1}, "on_each_pair's_order": {"agree": 1, "disagree": 0}, "mean_difference": 0.1, "mean_absolute_difference_as_percent_of_the_mean_size": 32.8, "mean_absolute_difference_in_changes_between_members_as_percent_of_their_mean_size": 17.5}, "RPBE against r²SCAN+rVV10": {"on_each_member's_sign": {"agree": 1, "disagree": 0, "too_close_to_tell": 1}, "on_each_pair's_order": {"agree": 1, "disagree": 0}, "mean_difference": 1.19, "mean_absolute_difference_as_percent_of_the_mean_size": 388.5, "mean_absolute_difference_in_changes_between_members_as_percent_of_their_mean_size": 12.3}, "ωB97M-V on a cluster against r²SCAN+rVV10": {"on_each_member's_sign": {"agree": 1, "disagree": 0, "too_close_to_tell": 1}, "on_each_pair's_order": {"agree": 1, "disagree": 0}, "mean_difference": 0.145, "mean_absolute_difference_as_percent_of_the_mean_size": 47.5, "mean_absolute_difference_in_changes_between_members_as_percent_of_their_mean_size": 5.3}}}, {"quantity": "the adsorption energy, in eV", "methods_and_checks": [{"for": ["amorphous SiO₂ with 4.1 OH per nm²; site 1; (*O)₂SiF₂; bond to *O (a back bond)", "α-cristobalite SiO₂(101) with 4.9 single silanols per nm²; site 1; (*O)₂SiF₂; bond to *O (a back bond)"], "about": "Plane-wave PAW DFT on slabs in VASP 6.6.1, with no zero-point terms. A learned potential proposed the structures, r²SCAN+rVV10 converged them, and any other method is a single point on those. Where 17 saddles from the same search were set against experiments, mostly for small molecules on silicon and metals, r²SCAN+rVV10's energy from the gas was off by 0.38 eV on average (70% of their mean size), and too low in 16. Against seven measured activation energies of eliminations from silanes, halodisilanes and germanes in the gas, r²SCAN+rVV10 with zero-point terms was off by 0.18 eV on average (8%), and missed our mark on the changes between like reactions (0.28 eV off, or about 100% of their mean size). On those molecules ωB97M-V (7%) and CCSD(T) (5%) met our marks. The highest step of one atom's removal didn't predict the measured activation energies of eight whole etches of Si and SiO₂, and missed our mark. Three of those, all by halogens or their atoms, had a stage for which no path to a stable product was found, and the other five were off by 0.8 eV on average (about 80%). These checks, and any counts of repeated searches, are from calculations in our DFT code, another code. The quickest 26 of 28 steps that were searched afresh in both codes had the same sort of outcome, though in one a search found only a part of the path. Their r²SCAN+rVV10 barriers and other energies differed by a mean 0.018 eV (under 2%), and by at most 0.05 eV but for two reaction energies (0.13 and 0.28 eV), whose searches probably found different products. The other 2 weren't compared. RPBE has no dispersion term, so can put a state that dispersion binds, as it does a large adsorbed molecule, far too high. The methods' agreement is therefore also counted without it. A value “on a cluster” is a hybrid's on the slab, corrected to the named method on a cluster that is cut from it, and so isn't independent of that hybrid's."}, {"for": ["β-Si₃N₄(0001) with 6.0 NH₂ and 6.0 NH per nm²; site 1; (*N)₂SiF₂; bond to *N (a back bond)"], "about": "Plane-wave PAW DFT on slabs in VASP 6.6.1, with no zero-point terms. A learned potential proposed the structures, r²SCAN+rVV10 converged them, and any other method is a single point on those. Where 17 saddles from the same search were set against experiments, mostly for small molecules on silicon and metals, r²SCAN+rVV10's energy from the gas was off by 0.38 eV on average (70% of their mean size), and too low in 16. Against seven measured activation energies of eliminations from silanes, halodisilanes and germanes in the gas, r²SCAN+rVV10 with zero-point terms was off by 0.18 eV on average (8%), and missed our mark on the changes between like reactions (0.28 eV off, or about 100% of their mean size). On those molecules ωB97M-V (7%) and CCSD(T) (5%) met our marks. The highest step of one atom's removal didn't predict the measured activation energies of eight whole etches of Si and SiO₂, and missed our mark. Three of those, all by halogens or their atoms, had a stage for which no path to a stable product was found, and the other five were off by 0.8 eV on average (about 80%). These checks, and any counts of repeated searches, are from calculations in our DFT code, another code. The quickest 26 of 28 steps that were searched afresh in both codes had the same sort of outcome, though in one a search found only a part of the path. Their r²SCAN+rVV10 barriers and other energies differed by a mean 0.018 eV (under 2%), and by at most 0.05 eV but for two reaction energies (0.13 and 0.28 eV), whose searches probably found different products. The other 2 weren't compared. RPBE has no dispersion term, so can put a state that dispersion binds, as it does a large adsorbed molecule, far too high. The methods' agreement is therefore also counted without it."}], "members": [{"member": "amorphous SiO₂ with 4.1 OH per nm²; site 1; (*O)₂SiF₂; bond to *O (a back bond)", "note": "Its own record lists a doubt.", "r²SCAN+rVV10": -0.61, "CCSD(T) on a cluster": -0.57, "HSE06-D3(BJ)": -0.58, "rev-vdW-DF2": -0.56, "RPBE": 0.02, "ωB97M-V on a cluster": -0.57}, {"member": "α-cristobalite SiO₂(101) with 4.9 single silanols per nm²; site 1; (*O)₂SiF₂; bond to *O (a back bond)", "r²SCAN+rVV10": -0.54, "HSE06-D3(BJ)": -0.47, "rev-vdW-DF2": -0.47, "RPBE": 0.09, "ωB97M-V on a cluster": -0.46}, {"member": "β-Si₃N₄(0001) with 6.0 NH₂ and 6.0 NH per nm²; site 1; (*N)₂SiF₂; bond to *N (a back bond)", "note": "Its own record lists a doubt.", "r²SCAN+rVV10": -0.76, "HSE06-D3(BJ)": -0.62, "rev-vdW-DF2": -0.7, "RPBE": -0.03}], "agreement": {"margin": 0.03, "all methods but CCSD(T) on a cluster and RPBE and ωB97M-V on a cluster": {"on_each_member's_sign": {"agree": 3, "disagree": 0}, "on_each_pair's_order": {"agree": 3, "disagree": 0}}, "all methods": {"on_each_member's_sign": {"agree": 0, "disagree": 1, "too_close_to_tell": 2}, "on_each_pair's_order": {"agree": 3, "disagree": 0}}, "HSE06-D3(BJ) against r²SCAN+rVV10": {"on_each_member's_sign": {"agree": 3, "disagree": 0}, "on_each_pair's_order": {"agree": 3, "disagree": 0}, "mean_difference": 0.08, "mean_absolute_difference_as_percent_of_the_mean_size": 12.6, "mean_absolute_difference_in_changes_between_members_as_percent_of_their_mean_size": 50.0}, "rev-vdW-DF2 against r²SCAN+rVV10": {"on_each_member's_sign": {"agree": 3, "disagree": 0}, "on_each_pair's_order": {"agree": 3, "disagree": 0}, "mean_difference": 0.06, "mean_absolute_difference_as_percent_of_the_mean_size": 9.4, "mean_absolute_difference_in_changes_between_members_as_percent_of_their_mean_size": 9.1}, "RPBE against r²SCAN+rVV10": {"on_each_member's_sign": {"agree": 0, "disagree": 1, "too_close_to_tell": 2}, "on_each_pair's_order": {"agree": 3, "disagree": 0}, "mean_difference": 0.663, "mean_absolute_difference_as_percent_of_the_mean_size": 104.2, "mean_absolute_difference_in_changes_between_members_as_percent_of_their_mean_size": 45.5}, "ωB97M-V on a cluster against r²SCAN+rVV10": {"on_each_member's_sign": {"agree": 2, "disagree": 0}, "on_each_pair's_order": {"agree": 1, "disagree": 0}, "mean_difference": 0.06, "mean_absolute_difference_as_percent_of_the_mean_size": 10.4, "mean_absolute_difference_in_changes_between_members_as_percent_of_their_mean_size": 57.1}}}, {"quantity": "the reaction energy, in eV", "methods_and_checks": [{"for": ["amorphous SiO₂ with 4.1 OH per nm²; site 1; (*O)₂SiF₂; bond to *O (a back bond)", "α-cristobalite SiO₂(101) with 4.9 single silanols per nm²; site 1; (*O)₂SiF₂; bond to *O (a back bond)"], "about": "Plane-wave PAW DFT on slabs in VASP 6.6.1, with no zero-point terms. A learned potential proposed the structures, r²SCAN+rVV10 converged them, and any other method is a single point on those. Where 17 saddles from the same search were set against experiments, mostly for small molecules on silicon and metals, r²SCAN+rVV10's energy from the gas was off by 0.38 eV on average (70% of their mean size), and too low in 16. Against seven measured activation energies of eliminations from silanes, halodisilanes and germanes in the gas, r²SCAN+rVV10 with zero-point terms was off by 0.18 eV on average (8%), and missed our mark on the changes between like reactions (0.28 eV off, or about 100% of their mean size). On those molecules ωB97M-V (7%) and CCSD(T) (5%) met our marks. The highest step of one atom's removal didn't predict the measured activation energies of eight whole etches of Si and SiO₂, and missed our mark. Three of those, all by halogens or their atoms, had a stage for which no path to a stable product was found, and the other five were off by 0.8 eV on average (about 80%). These checks, and any counts of repeated searches, are from calculations in our DFT code, another code. The quickest 26 of 28 steps that were searched afresh in both codes had the same sort of outcome, though in one a search found only a part of the path. Their r²SCAN+rVV10 barriers and other energies differed by a mean 0.018 eV (under 2%), and by at most 0.05 eV but for two reaction energies (0.13 and 0.28 eV), whose searches probably found different products. The other 2 weren't compared. RPBE has no dispersion term, so can put a state that dispersion binds, as it does a large adsorbed molecule, far too high. The methods' agreement is therefore also counted without it. A value “on a cluster” is a hybrid's on the slab, corrected to the named method on a cluster that is cut from it, and so isn't independent of that hybrid's."}, {"for": ["β-Si₃N₄(0001) with 6.0 NH₂ and 6.0 NH per nm²; site 1; (*N)₂SiF₂; bond to *N (a back bond)"], "about": "Plane-wave PAW DFT on slabs in VASP 6.6.1, with no zero-point terms. A learned potential proposed the structures, r²SCAN+rVV10 converged them, and any other method is a single point on those. Where 17 saddles from the same search were set against experiments, mostly for small molecules on silicon and metals, r²SCAN+rVV10's energy from the gas was off by 0.38 eV on average (70% of their mean size), and too low in 16. Against seven measured activation energies of eliminations from silanes, halodisilanes and germanes in the gas, r²SCAN+rVV10 with zero-point terms was off by 0.18 eV on average (8%), and missed our mark on the changes between like reactions (0.28 eV off, or about 100% of their mean size). On those molecules ωB97M-V (7%) and CCSD(T) (5%) met our marks. The highest step of one atom's removal didn't predict the measured activation energies of eight whole etches of Si and SiO₂, and missed our mark. Three of those, all by halogens or their atoms, had a stage for which no path to a stable product was found, and the other five were off by 0.8 eV on average (about 80%). These checks, and any counts of repeated searches, are from calculations in our DFT code, another code. The quickest 26 of 28 steps that were searched afresh in both codes had the same sort of outcome, though in one a search found only a part of the path. Their r²SCAN+rVV10 barriers and other energies differed by a mean 0.018 eV (under 2%), and by at most 0.05 eV but for two reaction energies (0.13 and 0.28 eV), whose searches probably found different products. The other 2 weren't compared. RPBE has no dispersion term, so can put a state that dispersion binds, as it does a large adsorbed molecule, far too high. The methods' agreement is therefore also counted without it."}], "members": [{"member": "amorphous SiO₂ with 4.1 OH per nm²; site 1; (*O)₂SiF₂; bond to *O (a back bond)", "note": "Its own record lists a doubt. It's to the lowest product found, which is at another bond or site than the path. The path's own is -0.38 eV in r²SCAN+rVV10.", "r²SCAN+rVV10": -0.84, "HSE06-D3(BJ)": -0.73, "rev-vdW-DF2": -0.72, "RPBE": -0.13}, {"member": "α-cristobalite SiO₂(101) with 4.9 single silanols per nm²; site 1; (*O)₂SiF₂; bond to *O (a back bond)", "note": "It's to the lowest product found, which is at another bond or site than the path. The path's own is +0.31 eV in r²SCAN+rVV10.", "r²SCAN+rVV10": -0.15, "HSE06-D3(BJ)": 0.06, "rev-vdW-DF2": 0.01, "RPBE": 0.96}, {"member": "β-Si₃N₄(0001) with 6.0 NH₂ and 6.0 NH per nm²; site 1; (*N)₂SiF₂; bond to *N (a back bond)", "note": "Its own record lists a doubt.", "r²SCAN+rVV10": 0.24, "HSE06-D3(BJ)": 0.51, "rev-vdW-DF2": 0.39, "RPBE": 1.97}], "agreement": {"margin": 0.03, "all methods but RPBE": {"on_each_member's_sign": {"agree": 2, "disagree": 1}, "on_each_pair's_order": {"agree": 3, "disagree": 0}}, "all methods": {"on_each_member's_sign": {"agree": 2, "disagree": 1}, "on_each_pair's_order": {"agree": 3, "disagree": 0}}, "HSE06-D3(BJ) against r²SCAN+rVV10": {"on_each_member's_sign": {"agree": 2, "disagree": 1}, "on_each_pair's_order": {"agree": 3, "disagree": 0}, "mean_difference": 0.197, "mean_absolute_difference_as_percent_of_the_mean_size": 48.0, "mean_absolute_difference_in_changes_between_members_as_percent_of_their_mean_size": 14.8}, "rev-vdW-DF2 against r²SCAN+rVV10": {"on_each_member's_sign": {"agree": 2, "disagree": 0, "too_close_to_tell": 1}, "on_each_pair's_order": {"agree": 3, "disagree": 0}, "mean_difference": 0.143, "mean_absolute_difference_as_percent_of_the_mean_size": 35.0, "mean_absolute_difference_in_changes_between_members_as_percent_of_their_mean_size": 3.7}, "RPBE against r²SCAN+rVV10": {"on_each_member's_sign": {"agree": 2, "disagree": 1}, "on_each_pair's_order": {"agree": 3, "disagree": 0}, "mean_difference": 1.18, "mean_absolute_difference_as_percent_of_the_mean_size": 288.6, "mean_absolute_difference_in_changes_between_members_as_percent_of_their_mean_size": 94.4}}}]}